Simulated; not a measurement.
{"formula": "MgAl(HPO4)(PO4)·2H2O", "space_group": "P2_1", "property": "electric field gradients and quadrupole couplings", "method": {"name": "r²SCAN", "program": "dft", "known_error": "In our tests on 74 crystals, 83 quadrupole couplings of various elements lay typically 10% from the measured ones, and within 25% four times in five, though small ones can be far off."}, "notes": ["The gradients are for atoms at rest. Vzz is the tensor's principal value of largest size. A coupling is the size of eQVzz/h, for the isotope's tabulated quadrupole moment Q (Stone, IAEA, INDC(NDS)-0833, 2021). A site's number counts its element's sites in the structure's order.", "Our tests had no ²H. Where water or a CH₃, NH₃ or NH₄ group turns, a measured coupling is an average, and can be far smaller.", "The remaining notes are on the crystal's structure and ground state.", "The gap in r²SCAN is typically 20 to 30% too narrow, by our tests."], "caution": "Some of these results are doubtful; see the notes after them.", "structure": {"cell": {"a": 4.986, "b": 7.767, "c": 9.933, "beta": 102.92}, "sites": [["Mg", "2a", 0.0132, -0.0058, 0.3484], ["Al", "2a", 0.2249, 0.5403, 0.1265], ["H", "2a", 0.249, 0.1447, 0.1678], ["H", "2a", 0.25, 0.7367, 0.8297], ["H", "2a", 0.2484, 0.8252, 0.6893], ["H", "2a", 0.2847, 0.2741, 0.4934], ["H", "2a", 0.4143, 0.9739, 0.2054], ["P", "2a", 0.3087, 0.2571, 0.9201], ["P", "2a", 0.3614, 0.6092, 0.4353], ["O", "2a", 0.1129, 0.1029, 0.8838], ["O", "2a", 0.1583, 0.7379, 0.7327], ["O", "2a", 0.2106, 0.7767, 0.4128], ["O", "2a", 0.2337, 0.0281, 0.1996], ["O", "2a", 0.238, 0.4775, 0.5165], ["O", "2a", 0.252, 0.3377, 0.054], ["O", "2a", 0.2853, 0.3826, 0.8035], ["O", "2a", 0.3297, 0.149, 0.4823], ["O", "2a", 0.3942, 0.6851, 0.0372], ["O", "2a", 0.3983, 0.5234, 0.2989]], "relaxed_in": "r²SCAN", "starting_structure": "a calculated one from the Materials Cloud three-dimensional crystals database, as copied in the data set Massive Atomic Diversity"}, "values": {"sites": {"Mg": {"Vzz_1e21_V_per_m2": -0.99, "asymmetry": 0.83, "isotope": "25Mg", "quadrupole_coupling_size_MHz": 4.78, "highest_NQR_line_MHz": 1.3}, "Al": {"Vzz_1e21_V_per_m2": 0.83, "asymmetry": 0.86, "Vzz_axis": "at 81° to its shortest bond (to O)", "isotope": "27Al", "quadrupole_coupling_size_MHz": 2.93, "highest_NQR_line_MHz": 0.794}, "H1": {"Vzz_1e21_V_per_m2": 3.92, "asymmetry": 0.12, "isotope": "2H", "quadrupole_coupling_size_MHz": 0.271, "highest_NQR_line_MHz": 0.211}, "H2": {"Vzz_1e21_V_per_m2": 3.92, "asymmetry": 0.13, "isotope": "2H", "quadrupole_coupling_size_MHz": 0.271, "highest_NQR_line_MHz": 0.212}, "H3": {"Vzz_1e21_V_per_m2": 4.12, "asymmetry": 0.12, "isotope": "2H", "quadrupole_coupling_size_MHz": 0.285, "highest_NQR_line_MHz": 0.222}, "H4": {"Vzz_1e21_V_per_m2": 2.47, "asymmetry": 0.15, "isotope": "2H", "quadrupole_coupling_size_MHz": 0.171, "highest_NQR_line_MHz": 0.134}, "H5": {"Vzz_1e21_V_per_m2": 3.19, "asymmetry": 0.14, "isotope": "2H", "quadrupole_coupling_size_MHz": 0.22, "highest_NQR_line_MHz": 0.173}, "P1": {"Vzz_1e21_V_per_m2": -3.09, "asymmetry": 0.22}, "P2": {"Vzz_1e21_V_per_m2": -3.73, "asymmetry": 0.82}, "O1": {"Vzz_1e21_V_per_m2": 10.3, "asymmetry": 0.27, "isotope": "17O", "quadrupole_coupling_size_MHz": 6.4, "highest_NQR_line_MHz": 1.89}, "O2": {"Vzz_1e21_V_per_m2": -15.7, "asymmetry": 0.73, "isotope": "17O", "quadrupole_coupling_size_MHz": 9.73, "highest_NQR_line_MHz": 2.69}, "O3": {"Vzz_1e21_V_per_m2": 8.95, "asymmetry": 0.13, "isotope": "17O", "quadrupole_coupling_size_MHz": 5.54, "highest_NQR_line_MHz": 1.66}, "O4": {"Vzz_1e21_V_per_m2": -14.0, "asymmetry": 0.78, "isotope": "17O", "quadrupole_coupling_size_MHz": 8.64, "highest_NQR_line_MHz": 2.37}, "O5": {"Vzz_1e21_V_per_m2": 8.86, "asymmetry": 0.28, "isotope": "17O", "quadrupole_coupling_size_MHz": 5.48, "highest_NQR_line_MHz": 1.62}, "O6": {"Vzz_1e21_V_per_m2": 10.1, "asymmetry": 0.23, "isotope": "17O", "quadrupole_coupling_size_MHz": 6.23, "highest_NQR_line_MHz": 1.85}, "O7": {"Vzz_1e21_V_per_m2": 8.73, "asymmetry": 0.16, "isotope": "17O", "quadrupole_coupling_size_MHz": 5.41, "highest_NQR_line_MHz": 1.61}, "O8": {"Vzz_1e21_V_per_m2": -11.8, "asymmetry": 0.9, "isotope": "17O", "quadrupole_coupling_size_MHz": 7.32, "highest_NQR_line_MHz": 1.97}, "O9": {"Vzz_1e21_V_per_m2": 9.66, "asymmetry": 0.44, "isotope": "17O", "quadrupole_coupling_size_MHz": 5.98, "highest_NQR_line_MHz": 1.73}, "O10": {"Vzz_1e21_V_per_m2": 9.89, "asymmetry": 0.32, "isotope": "17O", "quadrupole_coupling_size_MHz": 6.12, "highest_NQR_line_MHz": 1.8}}}, "ground_state": {"method": "r²SCAN", "program": "dft", "energy_above_hull_meV_per_atom": 8, "magnetic_order": "none"}, "notes_on_the_results": {"notes": ["By Löwdin's projections, Al's p orbital along the axis of Vzz holds 0.37 electrons, and the two across it 0.37 each on average. These counts move charge from anions to cations, so they compare only between sites with like neighbours, and to about 0.03 electron. In our tests an imbalance of under 0.2 electron followed the gradient poorly.", "Where the asymmetry is near 1, Vzz's sign and axis say little."]}, "run_times": {"this_property": ["r²SCAN single point with electric field gradients (38 atoms, 108 k-points): 15 s on 16 vCPUs (AMD EPYC).", "r²SCAN single point (38 atoms, 108 k-points): 23 s on 16 vCPUs (AMD EPYC).", "Together these used 10 vCPU-minutes."]}}